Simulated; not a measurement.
{"series": "one dangling bond's passivants (at H197, a dangling bond on O, backed by two Hf) in a stack of amorphous HfO₂ on monolayer WS₂, by the passivant", "what_changes": "the passivant", "about": "These values are gathered from the members' own records, and the series may have further members that aren't given here. A pair of members is compared in the methods that have both. The methods disagree on it if two put it in opposite orders, each by more than any stated margin, and it's otherwise too close to tell if one is within that margin. Signs are counted likewise. A percentage is null where the mean size is within the margin. Agreement between methods doesn't show that they're right.", "quantities": [{"quantity": "the energy that passivation takes up, in eV, with atoms exchanged with their elements and the Fermi level at mid-gap in monolayer WS₂", "methods_and_checks": ["Plane-wave PAW DFT, with waves that fade out about a cutoff of 510 eV and end at 561, the one k-point (¼, ¼, ¼) and 0.01 eV of Gaussian smearing. The meta-GGA r²SCAN and the screened hybrid HSE06 each relaxed all the atoms, at a fixed lattice. In this stack r²SCAN has rVV10 and HSE06 has D3(BJ), and the others have no dispersion. In the model that corrects for periodic images, the sheet has its bulk crystal's permittivities over one layer's spacing, and a further 0.6 Å of vacuum, with smoothed edges, parts it from the insulator on each side. That width was fitted to the far atoms' potentials in 58 charged states of such stacks with glasses, and in five with h-BN. The learned potential PET-MAD proposed the forms. Each defect is in its lowest held charge, and a group such as OH is whole unless a note says otherwise. A layer's band edges are calculated apart, in the same functional on a k-mesh, and lined up by the potential at its inner atoms. They are the bulk material's, and lack a thin layer's confinement, though a monolayer's are those of the lone sheet. A crystal's have r²SCAN's shift from spin–orbit coupling, which nothing else has, and a glass's lie in the tails of its bands. Against 10 measured activation energies of H₂'s reaction with dangling bonds and of the H's loss, with zero-point terms, HSE06 was 0.35 eV off on average (16% of their size). That missed our marks, but beat predicting no change between like cases. The others' mean misses were: HISS 0.36 eV (17%), r²SCAN 0.39 eV (18%). At the Si and Ge of a channel, its barriers counted from H₂ in the gas were on average 0.33 eV too low (21%), and its energies to free an H atom 0.48 eV too high (18%). Some of the measured barriers count from H₂ dissolved in the oxide, which could move that first error by 0.1 eV (6%) either way. Those are all in Si, SiGe, SiC or SiO₂, and no other material's, passivant's or step's energy was checked. r²SCAN's anharmonic X–H stretches were on average 2.6% from 12 measured ones, some of them on free surfaces. That failed our check, as it did no better between like cases than predicting no change. Against 10 measured levels of dangling bonds at Si and SiC under SiO₂, HSE06 was 0.58 eV off on average (28% of the gap). That failed our check, as it did no better between like cases than predicting no change. On Si its +1/0 levels were on average 0.31 eV too low (28%), and its 0/−1 levels 0.13 eV too high (12%). On SiC those of a C adatom over a second-layer C, which may not be the measured centre, were 2.01 eV too high (62%). Against 46 measured levels of main-group defects in bulk crystals, placed in the middle of such stacks' channels, HSE06 gave a value for 43, and was 0.13 eV off on average (7% of the gap). That missed our marks, but beat predicting no change between like cases. Against 24 measured levels of transition metals placed likewise, HSE06 was 0.18 eV off on average (13% of the gap). That passed our check. Against 9 measured levels in insulators, which are less surely assigned, HSE06 gave a value for 7, and was 0.54 eV off on average (8% of the insulator's calculated gap), mostly too low. That missed our marks, but beat predicting no change between like cases. Against 36 measured valence offsets at insulators, HSE06 was 0.73 eV off on average (36% of their size), mostly too low. That missed our marks, but beat predicting no change between like cases. HSE06's isotropic hyperfine couplings were a median of 22% from 9 measured ones. That missed our marks, but beat predicting no change between like cases."], "members": [{"member": "F in place of the O", "note": "At mid-gap HSE06 has the charge −1 when bare, and 0 with the passivant.", "HSE06": -2.32, "HISS": -2.59, "r²SCAN": -2.18}, {"member": "H", "note": "At mid-gap HSE06 has the charge −1 when bare, and 0 with the passivant.", "HSE06": -1.86, "HISS": -1.97, "r²SCAN": -1.61}], "agreement": {"margin": 0.05, "all methods": {"on_each_member's_sign": {"agree": 2, "disagree": 0}, "on_each_pair's_order": {"agree": 1, "disagree": 0}}, "HISS against HSE06": {"on_each_member's_sign": {"agree": 2, "disagree": 0}, "on_each_pair's_order": {"agree": 1, "disagree": 0}, "mean_difference": -0.19, "mean_absolute_difference_as_percent_of_the_mean_size": 9.1, "mean_absolute_difference_in_changes_between_members_as_percent_of_their_mean_size": 34.8}, "r²SCAN against HSE06": {"on_each_member's_sign": {"agree": 2, "disagree": 0}, "on_each_pair's_order": {"agree": 1, "disagree": 0}, "mean_difference": 0.195, "mean_absolute_difference_as_percent_of_the_mean_size": 9.3, "mean_absolute_difference_in_changes_between_members_as_percent_of_their_mean_size": 23.9}}}]}